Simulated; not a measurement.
{"formula": "La2ZnSnBi3", "space_group": "P-4m2", "property": "Mössbauer parameters", "of": {"nucleus": "119Sn"}, "method": {"name": "r²SCAN+rVV10", "program": "dft", "known_error": "In our tests its isomer shifts missed 27 measured ones by 0.12 mm/s on average, and its splittings were typically a quarter off, and too large for tin(II)."}, "notes": ["The parameters are for atoms at rest. Velocities are for the γ ray of 23.87 keV. The splitting has the sign of eQVzz, for the excited level's tabulated quadrupole moment Q of −132 mb (Stone, IAEA, INDC(NDS)-0833, 2021).", "The isomer shift is against CaSnO₃ or SnO₂, from the density at the nucleus by a straight line that is fitted to the measured shifts of 27 sites. How well it ranks similar crystals hasn't been tested.", "Spin–orbit coupling is left out, which can move the gradients at and beside Sn and Bi. In our tests it moved some heavy elements' by next to nothing, and Bi's in Bi₂Se₃ by over half."], "values": {"sites": {"Sn": {"isomer_shift_mm_per_s": 2.41, "quadrupole_splitting_mm_per_s": 2.49, "Vzz_1e21_V_per_m2": -30.0, "asymmetry": 0, "Vzz_axis": "along c"}}}, "structure": {"cell": {"a": 4.548, "c": 10.096}, "sites": [["La", "2g", 0, 0.5, 0.2419], ["Zn", "1a", 0, 0, 0], ["Sn", "1c", 0.5, 0.5, 0.5], ["Bi", "1d", 0, 0, 0.5], ["Bi", "2g", 0, 0.5, 0.8454]], "relaxed_in": "r²SCAN+rVV10", "starting_structure": "a calculated one, made by putting other elements into a structure from the Materials Project or the Crystallography Open Database and relaxing it with the learned potential PET-OMat"}, "ground_state": {"method": "r²SCAN+rVV10", "program": "dft", "energy_above_hull_meV_per_atom": 46, "magnetic_order": "none"}, "notes_on_the_results": {"notes": ["By Löwdin's projections, Sn's valence shell holds 1.56 s and 2.60 p electrons, of which the p orbital along the axis of Vzz holds 1.11 electrons, and the two across it 0.74 each on average. These counts move charge from anions to cations, so they compare only between sites with like neighbours, and to about 0.03 electron. In our tests such counts followed large changes of a gradient, but not always those of about 10%. In a few test crystals an s electron was worth about +3.6 mm/s of shift, and a p electron −0.4."]}, "run_times": {"this_property": ["r²SCAN+rVV10 single point with electric field gradients, 2 runs (7 atoms): 14 s (968 k-points) and 25 s (1,960 k-points) on 16 vCPUs (AMD EPYC).", "r²SCAN+rVV10 single point (7 atoms, 432 k-points): 38 s on 4 vCPUs (AMD EPYC).", "Together these used 13 vCPU-minutes."]}}